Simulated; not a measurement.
{"formula": "Y2AuS", "space_group": "Cmcm", "property": "Mössbauer parameters", "of": {"nucleus": "197Au"}, "method": {"name": "r²SCAN", "program": "dft", "known_error": "Those of linear gold(I) were 11 to 38% too small, and those of square-planar gold(III) up to 1.9 mm/s off, most of all where the measured one is near zero."}, "notes": ["Spin–orbit coupling is left out, which can move the gradients at and beside Au. In our tests it moved some heavy elements' by next to nothing, and Bi's in Bi₂Se₃ by over half.", "The line was fitted to shifts from −1.47 to +2.45 mm/s, so one outside that range may be further off."], "values": {"sites": {"Au": {"isomer_shift_mm_per_s": null, "quadrupole_splitting_mm_per_s": -3.56, "Vzz_1e21_V_per_m2": -33.3, "asymmetry": 0.24, "Vzz_axis": "along b (towards a neighbouring Y)"}}}, "structure": {"cell": {"a": 3.923, "b": 22.583, "c": 4.119}, "sites": [["Y", "4c", 0, 0.0707, 0.25], ["Y", "4c", 0, 0.3142, 0.25], ["Au", "4c", 0, 0.4538, 0.25], ["S", "4c", 0, 0.1928, 0.25]], "relaxed_in": "r²SCAN", "starting_structure": "a calculated one from the Alexandria database"}, "ground_state": {"method": "r²SCAN", "program": "dft", "energy_above_hull_meV_per_atom": 5, "magnetic_order": "none"}, "notes_on_the_results": {"notes": ["The parameters are for atoms at rest. Velocities are for the γ ray of 77.3 keV. The splitting has the sign of eQVzz, for the ground level's tabulated quadrupole moment Q of +547 mb (Stone, IAEA, INDC(NDS)-0833, 2021).", "At Au the isomer shift comes out as +6.58 mm/s.", "By Löwdin's projections in the DFT code, Au's d orbitals hold 9.56 electrons, and dxy + dx²−y² − (dxz + dyz)/2 − dz² is 0.00, with z along the axis of Vzz. These counts move charge from anions to cations, so they compare only between sites with like neighbours, and to about 0.03 electron. A positive imbalance makes Vzz more positive, but uneven p orbitals, which aren't counted, often outweigh it.", "The isomer shift is against a source in Pt, from the density at the nucleus by a straight line that is fitted to the measured shifts of 12 sites. It misses those by nearly a fifth of their range, so the shift isn't given as a value."]}, "run_times": {"this_property": ["r²SCAN single point with electric field gradients (8 atoms, 2,520 k-points): 2.8 min on 4 vCPUs (Intel Xeon).", "r²SCAN single point with electric field gradients on a coarser k-mesh as a check (8 atoms, 1,404 k-points): 43 s on 4 vCPUs (Intel Xeon).", "r²SCAN single point (8 atoms, 560 k-points): 23 s on 4 vCPUs (AMD EPYC).", "Together these used 16 vCPU-minutes."]}}